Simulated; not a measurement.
{"formula": "WMoTeS3", "space_group": "P3m1", "property": "Bader charges", "method": {"name": "r²SCAN+rVV10, with Bader's analysis of the density", "program": "our DFT code", "known_error": "In our tests on over 100 crystals, our DFT code's and VASP's mean charges of an element differed by 0.01 e in the median, and by about 0.3 e at most, in perchlorates, where our DFT code's match a calculation with all the electrons."}, "notes": ["Sites are numbered by element in the order of the structure's list, and are given only where an element's atoms differ by 0.05 e or more.", "A Bader charge is not an oxidation state: in a salt it's usually smaller, and in an alloy it also counts how the atoms share the space.", "Our own script averages the atoms' charges, and gives any maximum of the density on a bond between two like atoms of a non-metal or metalloid to those atoms.", "Electrons between the atoms, as in an electride, count as an atom's unless the density has a maximum there.", "The values leave out spin–orbit coupling."], "caution": "The crystal's structure or ground state is in some doubt; see the notes after the results.", "structure": {"cell": {"a": 3.251, "c": 25.888}, "sites": [["W", "1a", 0, 0, 0], ["W", "1b", "1/3", "2/3", 0.2388], ["Mo", "1a", 0, 0, 0.477], ["Mo", "1b", "1/3", "2/3", 0.7379], ["Te", "1a", 0, 0, 0.6639], ["Te", "1a", 0, 0, 0.8118], ["S", "1a", 0, 0, 0.1795], ["S", "1a", 0, 0, 0.2981], ["S", "1b", "1/3", "2/3", 0.0593], ["S", "1b", "1/3", "2/3", 0.418], ["S", "1b", "1/3", "2/3", 0.5362], ["S", "1b", "1/3", "2/3", 0.9406]], "relaxed_in": "r²SCAN+rVV10", "starting_structure": "a calculated one from the Alexandria database"}, "values": {"mean_charges_e": {"W": 1.48, "Mo": 0.95, "Te": -0.26, "S": -0.73}, "charges_of_unlike_sites_e": {"Mo1": 1.34, "Mo2": 0.57, "S1": -0.74, "S2": -0.74, "S3": -0.74, "S4": -0.67, "S5": -0.7, "S6": -0.76}, "mean_basin_volumes_Å3": {"W": 13.2, "Mo": 13.8, "Te": 26.5, "S": 21.7}}, "ground_state": {"method": "r²SCAN+rVV10", "program": "our DFT code", "energy_above_hull_meV_per_atom": 65, "magnetic_order": "none"}, "notes_on_the_results": {"notes": ["The remaining notes are on the crystal's structure and ground state.", "The ground state's bands, in r²SCAN+rVV10, touch or overlap only slightly, and that functional can close a real gap."]}, "run_times": {"this_property": ["Our DFT code, r²SCAN+rVV10 single point with Bader charges (12 atoms, 450 k-points): 22 s on 16 vCPUs (AMD EPYC)."]}}